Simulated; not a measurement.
{"series": "adsorption of a growth species, as the crystal changes (reaction: InCH₃(g) → InCH₃*; face: (0001); cover: H; with one top atom in four uncovered)", "what_changes": "the crystal", "about": "These values are gathered from the members' own records, and the series may have further members that aren't given here. A pair of members is compared in the methods that have both. The methods disagree on it if two put it in opposite orders, each by more than any stated margin, and it's otherwise too close to tell if one is within that margin. Signs are counted likewise. A percentage is null where the mean size is within the margin. Agreement between methods doesn't show that they're right.", "quantities": [{"quantity": "the adsorption energy, in eV", "methods_and_checks": ["Plane-wave PAW DFT on slabs in the DFT code, with no zero-point terms. A learned potential proposed the structures, r²SCAN+rVV10 converged them, and any other method is a single point on those. This sort of step hasn't been checked against measurements. Where 17 of our saddles' energies from the gas were set against experiments, mostly for small molecules on silicon and metals, r²SCAN+rVV10 was off by 0.38 eV on average (70% of their mean size), and too low in 16. On the same structures the error was 0.30 eV (55%) in rev-vdW-DF2, 0.28 eV (51%) in RPBE. RPBE has no dispersion term, so can put a state that dispersion binds, as it does a large adsorbed molecule, far too high. The methods' agreement is therefore also counted without it."], "members": [{"member": "AlN", "r²SCAN+rVV10": -2.74, "HSE06-D3(BJ)": -2.86, "rev-vdW-DF2": -2.38, "RPBE": -1.86, "ωB97M-V": -2.62}, {"member": "GaN", "r²SCAN+rVV10": -2.35, "HSE06-D3(BJ)": -2.42, "rev-vdW-DF2": -1.97, "RPBE": -1.37, "ωB97M-V": -2.21}, {"member": "InN", "r²SCAN+rVV10": -2.39, "HSE06-D3(BJ)": -2.42, "rev-vdW-DF2": -1.98, "RPBE": -1.41}], "agreement": {"margin": 0.03, "all methods but RPBE": {"on_each_member's_sign": {"agree": 3, "disagree": 0}, "on_each_pair's_order": {"agree": 2, "disagree": 0, "too_close_to_tell": 1}}, "all methods": {"on_each_member's_sign": {"agree": 3, "disagree": 0}, "on_each_pair's_order": {"agree": 2, "disagree": 0, "too_close_to_tell": 1}}, "HSE06-D3(BJ) against r²SCAN+rVV10": {"on_each_member's_sign": {"agree": 3, "disagree": 0}, "on_each_pair's_order": {"agree": 2, "disagree": 0, "too_close_to_tell": 1}, "mean_difference": -0.0733, "mean_absolute_difference_as_percent_of_the_mean_size": 2.9, "mean_absolute_difference_in_changes_between_members_as_percent_of_their_mean_size": 23.1}, "rev-vdW-DF2 against r²SCAN+rVV10": {"on_each_member's_sign": {"agree": 3, "disagree": 0}, "on_each_pair's_order": {"agree": 2, "disagree": 0, "too_close_to_tell": 1}, "mean_difference": 0.383, "mean_absolute_difference_as_percent_of_the_mean_size": 15.4, "mean_absolute_difference_in_changes_between_members_as_percent_of_their_mean_size": 12.8}, "ωB97M-V against r²SCAN+rVV10": {"on_each_member's_sign": {"agree": 2, "disagree": 0}, "on_each_pair's_order": {"agree": 1, "disagree": 0}, "mean_difference": 0.13, "mean_absolute_difference_as_percent_of_the_mean_size": 5.1, "mean_absolute_difference_in_changes_between_members_as_percent_of_their_mean_size": 5.1}, "RPBE against r²SCAN+rVV10": {"on_each_member's_sign": {"agree": 3, "disagree": 0}, "on_each_pair's_order": {"agree": 3, "disagree": 0}, "mean_difference": 0.947, "mean_absolute_difference_as_percent_of_the_mean_size": 38.0, "mean_absolute_difference_in_changes_between_members_as_percent_of_their_mean_size": 25.6}}}]}